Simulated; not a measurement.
{"formula": "LaTeCl", "space_group": "P4/nmm", "property": "band gap under pressure", "method": {"name": "r²SCAN+rVV10, from cells of slightly less and more volume with the shape and atoms relaxed, at 0 K", "program": "dft", "known_error": "In our tests of r²SCAN on nine mostly stiff crystals without moments, the gap's dE/d ln V was on average 1.0 eV from the measured one and its dE/dP 7 meV per GPa, though a soft crystal's error per GPa can be many times that."}, "notes": ["The slopes leave out spin–orbit coupling, which can change them.", "The remaining notes are on the crystal's structure and ground state.", "With spin–orbit coupling a gap in r²SCAN+rVV10 is usually too narrow, so it needn't be nearer the real one than the gap without."], "caution": "The crystal's structure or ground state is in some doubt; see the notes after the results.", "structure": {"origin_choice": 2, "cell": {"a": 4.535, "c": 8.274}, "sites": [["La", "2c", 0.25, 0.25, 0.241], ["Te", "2c", 0.25, 0.25, 0.6389], ["Cl", "2a", 0.75, 0.25, 0]], "relaxed_in": "r²SCAN+rVV10", "starting_structure": "a calculated one from the Materials Project"}, "values": {"gap_slope_with_pressure_meV_per_GPa": -50.7, "gap_slope_with_log_volume_eV": 3.17, "least_direct_gap_slope_with_log_volume_eV": 3.17, "hydrostatic_bulk_modulus_GPa": 62.5}, "ground_state": {"method": "r²SCAN+rVV10", "program": "dft", "energy_above_hull_meV_per_atom": 0, "band_gap_eV": 0.9, "band_gap_with_spin_orbit_eV": 0.66, "magnetic_order": "none"}, "notes_on_the_results": {"notes": ["With 2% less and more volume (steps of 0.02 in ln V), and the shape and atoms relaxed, the pressure changes by +1.30 and −1.20 GPa, which is a bulk modulus of 62.5 GPa. Each 1% of volume changes a by 0.35% and c by 0.31%.", "The r²SCAN+rVV10 gap changes by −66 meV when squeezed and by +61 meV when stretched, so dE/d ln V is 3.17 eV and dE/dP is −50.7 meV per GPa.", "The gap stays direct, so the least direct gap has nearly the same slope.", "The remaining notes are on the crystal's structure and ground state.", "At its size, the gap in r²SCAN+rVV10 is typically 20 to 40% too narrow, by our tests, and can be under half the real one."]}, "run_times": {"this_property": ["r²SCAN+rVV10 relaxation in a fixed cell, 5 runs (6 atoms, 216 k-points): from 9 s (1 step) to 22 s (4 steps) on 4 vCPUs (AMD EPYC), summing to 75 s.", "r²SCAN+rVV10 single point with band energies, 3 runs (6 atoms, 128 k-points): from 9 s (bands at 24 k-points) to 9 s (bands at 30 k-points) on 4 vCPUs (AMD EPYC), summing to 27 s.", "Together these used 6.8 vCPU-minutes."]}}